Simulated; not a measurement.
{"material": "amorphous SiO₂/largely crystalline HfO₂ with an oxide layer of 50% Ce and 50% In", "family": "dipole layers between amorphous silica and largely crystalline hafnia", "design": {"dopant": "Ce", "codopant": "In", "share": 50}, "added_cations_1e14_per_cm2": {"Ce": 3.63, "In": 3.63}, "method": "Learned potentials made this structure. NEP89 quenched the two films, and PET-MAD relaxed them, and then, with every mass set to 25 u, melted the middle of the stack at 5000 K, held it at 3200 K for 4.5 ps, cooled it to 1400 K in 9 ps and then to 100 K, and relaxed it. r²SCAN at 500 eV (PAW, Γ point, dipole correction) then relaxed it for up to 12 steps, towards 0.12 eV/Å. Atoms tagged 0 stayed where the potentials put them, and those tagged 2 moved as one body. The undoped stacks' and crystalline oxides' values were calculated beforehand in the DFT code, with the same PAW files. A threshold shift is the vacuum step of a blank, which is the same stack with a layer of HfO₂, less this stack's.", "check_against_measurements": "This method missed its check: for six elements, differences between mean shifts were 0.32 V off, where 0.25 was allowed and predicting no change gives 0.44. That supports a large change's direction, and not its size. The other quantities are unchecked. No measured shift was compared for Ce. No measured shift was compared for In.", "limits": "There is no silicon channel, gate metal or fixed charge, and the layer was put at the interface by hand. The potentials have no explicit long-range electrostatics. PET-MAD's energies favour large dipoles more than r²SCAN's do, so it probably exaggerates differences between layers. The slab's free faces can set its gap. The melt's height is fixed by an assumed volume for each oxide, which the added thickness mostly repeats.", "note": "This is one small glass. Its step scatters from glass to glass by 0.6 to 1.2 V, depending on the layer, so only the mean of many is a prediction. A state's shares are as the DFT code divides it among the atoms, and another division would give other shares.", "zero_of_the_shifts": "The blank only adds HfO₂ to HfO₂, which should shift nothing, yet its vacuum step lies 0.26 ± 0.05 V from that of the stack with no layer, for an unknown cause. So the zero of these shifts is unsure by about that much, and those from the blank were mostly more negative than the measured ones.", "threshold_shift_of_all_cells_V": {"mean": -0.339, "standard_error": 0.061, "cells": 121, "mean_from_the_stack_with_no_layer": -0.083}, "r2SCAN": {"vacuum_step_hafnia_less_silica_eV": -1.051, "slab_gap_eV": 1.237, "highest_filled_state_shares": {"Si": 0.0, "O": 0.95, "Hf": 0.05, "Ce": 0.0, "In": 0.0}, "lowest_empty_state_shares": {"Si": 0.0, "O": 0.04, "Hf": 0.0, "Ce": 0.96, "In": 0.0}, "threshold_shift_V": -0.971, "largest_force_left_eV_per_angstrom": 0.199, "dopants": {"Ce": {"effective_coordination_number": 4.71, "oxygen_bond_angstrom": 2.213, "share_of_its_oxygens_on_Si": 0.35, "share_of_its_oxygens_on_Hf": 0.59}, "In": {"effective_coordination_number": 4.83, "oxygen_bond_angstrom": 2.144, "share_of_its_oxygens_on_Si": 0.25, "share_of_its_oxygens_on_Hf": 0.85}}, "Si_O_Si_bridges": 43, "oxygens_on_one_Si": 11, "O_O_bonds": 0}, "structure_from_the_learned_potentials": {"cell_angstrom": [10.5, 10.5, 29.0], "elements": "Si O Si O Si O Si Si O O O Si O Si O O O Si O O O O Si O Si O O O O Si O O O O O O Si Si Si Si Si O O O O O Si O O O O O O O O O Si O O O Si Si O O O Si O Si O O Si Si O O Hf Hf O O Hf O Hf O O O O Hf Hf O Hf O Hf O O Hf O O O O O Hf O Hf O O O O Hf O O O O Hf O O Hf O O Hf Hf O O Hf O Hf Hf O Hf O O O Hf O O O Hf O O O O O O Hf Hf O O O O O Ce O O O In O O O In In O In Ce Ce O O O Ce", "tags": "0101000011111101111111011001100100101110100001111000001000010100110100101212211221211221122211122111212111112212111122111222121212212212221212221111111111111111111111", "positions_angstrom": [[3.743, 9.258, 7.143], [5.137, 4.14, 10.597], [0.996, 9.025, 6.301], [4.277, 1.68, 10.789], [5.669, 6.847, 7.309], [3.729, 0.395, 7.356], [1.188, 6.043, 5.982], [9.689, 3.949, 5.75], [7.912, 0.47, 13.145], [2.938, 8.441, 12.389], [0.825, 3.84, 11.979], [8.707, 1.418, 9.182], [1.442, 7.565, 10.281], [2.344, 4.253, 11.559], [6.398, 7.084, 8.734], [6.987, 8.296, 13.354], [3.81, 3.499, 15.358], [6.354, 4.696, 11.446], [0.211, 4.555, 9.798], [8.674, 0.436, 10.485], [6.072, 6.085, 12.257], [0.791, 1.881, 10.406], [3.985, 4.706, 6.103], [9.41, 2.44, 12.106], [3.78, 1.73, 12.324], [5.349, 4.508, 5.177], [6.988, 3.467, 7.011], [8.967, 2.884, 9.777], [3.202, 3.28, 12.647], [10.188, 5.199, 8.416], [9.614, 4.097, 7.378], [0.012, 0.065, 12.22], [8.946, 6.193, 8.701], [3.477, 3.138, 6.342], [2.638, 5.802, 11.82], [4.702, 2.614, 8.423], [7.934, 4.638, 16.453], [7.396, 7.063, 12.43], [4.235, 3.027, 9.889], [4.295, 1.884, 7.039], [10.328, 3.186, 10.699], [2.595, 9.152, 5.994], [4.532, 5.652, 7.354], [8.241, 4.316, 5.045], [0.747, 9.041, 7.912], [2.776, 3.732, 10.072], [1.956, 7.294, 11.838], [7.857, 7.506, 10.905], [0.799, 7.302, 13.005], [8.18, 1.117, 6.007], [0.695, 7.567, 5.635], [9.844, 1.242, 8.016], [0.072, 10.287, 5.813], [0.232, 5.026, 5.164], [1.72, 10.075, 10.106], [2.716, 5.594, 5.578], [6.854, 4.629, 5.86], [5.634, 1.477, 6.226], [7.288, 1.22, 8.418], [6.828, 3.648, 12.584], [9.772, 1.103, 6.365], [9.015, 0.789, 12.054], [5.046, 8.304, 6.806], [3.22, 8.6, 8.536], [7.446, 5.058, 10.319], [7.664, 6.513, 9.62], [6.85, 6.189, 6.369], [1.739, 8.756, 9.199], [0.929, 5.877, 7.593], [10.278, 2.436, 5.566], [1.213, 0.568, 11.221], [7.044, 1.832, 6.922], [4.228, 9.457, 14.807], [3.135, 3.132, 21.942], [8.922, 10.145, 19.662], [1.886, 6.624, 23.529], [5.989, 4.879, 23.952], [7.026, 10.019, 19.086], [3.289, 6.701, 19.771], [0.74, 4.875, 23.955], [1.887, 3.126, 23.528], [6.815, 2.648, 18.859], [8.384, 3.126, 21.943], [7.82, 10.266, 16.189], [0.656, 3.31, 19.1], [9.798, 8.374, 22.424], [7.136, 3.127, 23.529], [7.404, 7.541, 18.634], [3.378, 10.218, 19.72], [0.742, 8.375, 23.949], [4.549, 8.378, 22.424], [5.663, 10.128, 22.139], [4.188, 4.887, 20.288], [5.59, 4.428, 18.768], [5.66, 1.514, 16.097], [0.742, 1.377, 23.951], [8.383, 6.63, 21.942], [9.58, 1.399, 20.367], [4.769, 6.53, 18.39], [1.206, 2.848, 14.614], [3.182, 4.88, 23.901], [5.63, 8.37, 18.325], [0.412, 6.623, 22.139], [4.662, 10.239, 18.09], [2.19, 0.938, 18.672], [2.193, 8.546, 19.127], [0.93, 7.938, 17.647], [9.549, 8.356, 20.355], [0.414, 3.127, 22.138], [3.133, 10.126, 21.941], [2.439, 1.203, 14.935], [9.799, 4.875, 22.425], [1.492, 3.208, 16.471], [3.966, 3.199, 18.235], [8.276, 8.024, 16.765], [1.854, 6.116, 18.594], [8.433, 1.38, 23.9], [1.885, 10.125, 23.526], [10.201, 6.622, 14.521], [9.732, 9.281, 17.897], [10.476, 4.537, 14.436], [9.799, 1.377, 22.425], [5.991, 1.377, 23.954], [7.135, 6.628, 23.527], [8.9, 3.156, 19.496], [3.184, 8.377, 23.899], [8.664, 6.499, 19.83], [3.183, 1.379, 23.894], [7.264, 5.002, 19.692], [8.43, 4.878, 23.897], [4.549, 4.878, 22.425], [4.175, 1.418, 20.389], [8.434, 8.377, 23.901], [8.383, 10.128, 21.943], [6.821, 0.996, 17.704], [5.663, 3.127, 22.14], [3.134, 6.627, 21.942], [5.992, 8.38, 23.951], [4.519, 8.418, 20.23], [0.41, 10.126, 22.139], [9.555, 8.368, 15.259], [4.551, 1.377, 22.423], [7.137, 10.127, 23.53], [5.662, 6.629, 22.137], [0.983, 6.512, 16.106], [7.842, 3.576, 15.209], [9.708, 4.873, 20.346], [1.341, 9.483, 16.279], [6.322, 9.996, 14.431], [2.425, 0.791, 12.33], [9.001, 4.12, 17.579], [8.415, 6.101, 15.9], [8.764, 3.951, 13.393], [8.839, 1.286, 18.029], [6.359, 4.656, 16.875], [4.929, 1.377, 13.366], [9.915, 0.268, 16.324], [0.625, 4.774, 17.572], [8.594, 6.128, 13.105], [2.548, 2.866, 19.863], [5.565, 3.271, 14.668], [3.301, 1.658, 16.877], [9.795, 6.754, 18.108], [10.241, 1.636, 14.855], [6.297, 8.315, 16.44], [2.319, 9.505, 14.222]]}, "structure_after_r2SCAN": {"cell_angstrom": [10.5, 10.5, 29.0], "elements": "Si O Si O Si O Si Si O O O Si O Si O O O Si O O O O Si O Si O O O O Si O O O O O O Si Si Si Si Si O O O O O Si O O O O O O O O O Si O O O Si Si O O O Si O Si O O Si Si O O Hf Hf O O Hf O Hf O O O O Hf Hf O Hf O Hf O O Hf O O O O O Hf O Hf O O O O Hf O O O O Hf O O Hf O O Hf Hf O O Hf O Hf Hf O Hf O O O Hf O O O Hf O O O O O O Hf Hf O O O O O Ce O O O In O O O In In O In Ce Ce O O O Ce", "tags": "0101000011111101111111011001100100101110100001111000001000010100110100101212211221211221122211122111212111112212111122111222121212212212221212221111111111111111111111", "positions_angstrom": [[3.743, 9.258, 7.143], [5.126, 4.414, 10.31], [0.996, 9.025, 6.301], [4.502, 1.886, 10.809], [5.669, 6.847, 7.309], [3.729, 0.395, 7.356], [1.188, 6.043, 5.982], [9.689, 3.949, 5.75], [7.93, 0.579, 13.112], [2.713, 8.571, 12.424], [0.9, 3.812, 12.034], [8.709, 1.467, 9.171], [1.338, 7.668, 10.265], [2.345, 4.364, 11.504], [6.398, 7.084, 8.734], [6.705, 8.529, 13.169], [3.161, 3.887, 15.047], [6.212, 4.898, 11.354], [0.202, 4.631, 9.854], [8.731, 0.516, 10.498], [5.848, 6.329, 12.041], [0.751, 1.972, 10.347], [3.985, 4.706, 6.103], [9.33, 2.604, 12.071], [3.859, 1.94, 12.279], [5.349, 4.508, 5.177], [6.988, 3.467, 7.011], [8.954, 2.952, 9.728], [3.396, 3.524, 12.504], [10.188, 5.199, 8.416], [9.614, 4.097, 7.378], [0.093, 0.253, 12.237], [8.946, 6.193, 8.701], [3.477, 3.138, 6.342], [2.502, 5.928, 11.797], [4.702, 2.614, 8.423], [7.59, 4.927, 16.343], [7.173, 7.284, 12.294], [4.264, 3.164, 9.836], [4.295, 1.884, 7.039], [10.289, 3.256, 10.706], [2.595, 9.152, 5.994], [4.532, 5.652, 7.354], [8.241, 4.316, 5.045], [0.747, 9.041, 7.912], [2.76, 3.779, 10.033], [1.78, 7.405, 11.834], [7.813, 7.675, 10.824], [0.542, 7.397, 12.904], [8.18, 1.117, 6.007], [0.695, 7.567, 5.635], [9.844, 1.242, 8.016], [0.072, 10.287, 5.813], [0.232, 5.026, 5.164], [1.758, 10.176, 10.062], [2.716, 5.594, 5.578], [6.854, 4.629, 5.86], [5.634, 1.477, 6.226], [7.288, 1.22, 8.418], [6.508, 3.861, 12.558], [9.772, 1.103, 6.365], [9.05, 0.915, 12.055], [5.046, 8.304, 6.806], [3.22, 8.6, 8.536], [7.503, 5.178, 10.439], [7.687, 6.582, 9.616], [6.85, 6.189, 6.369], [1.74, 8.819, 9.194], [0.929, 5.877, 7.593], [10.278, 2.436, 5.566], [1.268, 0.702, 11.16], [7.044, 1.832, 6.922], [4.057, 9.816, 14.734], [2.787, 3.528, 21.833], [8.47, 10.474, 19.516], [1.538, 7.02, 23.419], [5.642, 5.275, 23.843], [6.535, 10.71, 19.024], [2.938, 7.132, 19.651], [0.392, 5.271, 23.846], [1.539, 3.523, 23.419], [6.588, 3.296, 18.789], [8.037, 3.522, 21.834], [7.281, 11.004, 16.032], [0.345, 3.713, 19.032], [9.45, 8.77, 22.315], [6.789, 3.523, 23.42], [7.178, 8.376, 18.664], [2.984, 10.594, 19.645], [0.394, 8.771, 23.84], [4.201, 8.775, 22.315], [5.316, 10.524, 22.03], [3.781, 5.286, 20.145], [5.231, 4.918, 18.634], [5.118, 2.227, 16.213], [0.394, 1.773, 23.842], [8.036, 7.026, 21.833], [9.298, 1.659, 20.24], [4.362, 7.04, 18.212], [0.957, 3.183, 14.483], [2.835, 5.276, 23.792], [5.299, 8.86, 18.185], [0.064, 7.019, 22.03], [4.164, 10.568, 17.926], [1.805, 1.341, 18.61], [1.785, 8.924, 19.097], [0.592, 8.281, 17.583], [9.259, 8.771, 20.238], [0.066, 3.523, 22.029], [2.785, 10.522, 21.832], [2.092, 1.47, 14.828], [9.451, 5.271, 22.316], [1.068, 3.453, 16.396], [3.566, 3.663, 18.07], [8.017, 8.209, 16.705], [1.471, 6.505, 18.498], [8.086, 1.776, 23.791], [1.537, 10.521, 23.417], [9.846, 6.896, 14.396], [9.405, 9.719, 17.677], [10.137, 4.806, 14.304], [9.451, 1.773, 22.316], [5.643, 1.773, 23.845], [6.787, 7.024, 23.418], [8.834, 3.419, 19.352], [2.836, 8.773, 23.79], [8.247, 6.954, 19.763], [2.835, 1.775, 23.785], [6.574, 5.934, 19.577], [8.083, 5.274, 23.788], [4.201, 5.274, 22.316], [3.849, 1.802, 20.248], [8.086, 8.774, 23.792], [8.035, 10.524, 21.834], [6.47, 1.631, 17.643], [5.315, 3.523, 22.031], [2.786, 7.023, 21.833], [5.644, 8.776, 23.842], [4.178, 8.838, 20.113], [0.062, 10.522, 22.03], [9.137, 8.706, 15.128], [4.203, 1.773, 22.314], [6.789, 10.523, 23.42], [5.315, 7.025, 22.028], [0.56, 6.776, 16.026], [7.434, 3.817, 15.153], [9.192, 5.256, 20.211], [1.233, 9.552, 16.155], [6.155, 10.235, 14.304], [2.517, 1.002, 12.201], [8.689, 4.477, 17.456], [8.097, 6.369, 15.774], [8.443, 4.062, 13.349], [8.503, 1.727, 17.921], [6.006, 5.088, 16.724], [4.876, 1.637, 13.46], [9.394, 0.699, 16.156], [0.319, 5.12, 17.413], [8.272, 6.326, 13.07], [2.305, 3.313, 19.751], [5.06, 3.755, 14.642], [2.902, 1.974, 16.818], [9.354, 7.149, 17.996], [9.948, 1.956, 14.699], [6.094, 8.652, 16.338], [2.117, 9.791, 14.184]]}, "run_times": ["melt and quench of 2 cells with the learned potential PET-MAD, 64 runs (166 atoms): 2,064 to 6,425 s each on 4 vCPUs (AMD EPYC, Intel Xeon).", "r²SCAN relaxation, 127 runs (166 atoms): 439 to 4,465 s each on 16 vCPUs (AMD EPYC, Intel Xeon).", "HSE06 single point, 4 runs (166 atoms): 802 to 1,595 s each on 16 vCPUs (AMD EPYC, Intel Xeon).", "r²SCAN relaxation, with no result as it passed its time limit: 21,604 s on 16 vCPUs (AMD EPYC)."]}